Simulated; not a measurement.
{"formula": "C6H4CuN6O4", "space_group": "C2/m", "property": "electronic permittivity and Born charges", "method": {"name": "HSE06 perturbation theory, with the ions held, on the structure from r²SCAN+rVV10, in its magnetic order", "program": "dft", "known_error": "In our tests of HSE06 on 15 magnetic insulators, beside four in which it gave no value or didn't finish, the electronic permittivity was typically 6% from the measured one, and no crystal's mean error was much over 10%, except in two compounds of Eu, whose values were 20 and 51% too high, but no tested crystal was molecular or hydrogen-bonded or was made of layers or chains."}, "notes": ["The indices and the reflectance, at normal incidence, hold well below the gap and above the vibrations, and the polarisability is by Clausius and Mossotti's relation. A single permittivity is a mean over directions, and the single index and the reflectance follow from the mean electronic permittivity. The principal indices are listed lowest first, and the birefringence is their spread.", "Tensors have x along a and y in the plane of a and b, and a Born tensor is that of the atom at its site's listed position, with a row for each direction of the field. An element's sites are numbered in the structure's order.", "The structure's stability wasn't tested in HSE06.", "The remaining notes are on the crystal's structure and ground state.", "Without a U, the gap in r²SCAN+rVV10 of a compound with moments on an open d shell can be several times too narrow.", "r²SCAN+rVV10 can choose the wrong magnetic order, or give one to a crystal that really has none."], "structure": {"cell": {"a": 18.744, "b": 7.639, "c": 7.187, "beta": 107.51}, "sites": [["Cu", "4e", 0.25, 0.25, 0], ["C", "4i", 0.0476, 0, 0.7783], ["C", "4i", 0.3169, 0, 0.5309], ["C", "8j", 0.0943, 0.1457, 0.822], ["C", "8j", 0.1939, 0.354, 0.5917], ["O", "8j", 0.0632, 0.1424, 0.3385], ["O", "8j", 0.1667, 0.3575, 0.1825], ["N", "4i", 0.031, 0, 0.3035], ["N", "4i", 0.3293, 0, 0.7328], ["N", "8j", 0.1645, 0.0895, 0.8876], ["N", "8j", 0.2113, 0.4104, 0.7742], ["H", "8j", 0.0805, 0.2828, 0.8092], ["H", "8j", 0.1879, 0.2173, 0.5536]], "relaxed_in": "r²SCAN+rVV10", "starting_structure": "a measured one from the Crystallography Open Database"}, "values": {"electronic_permittivity": 2.83, "refractive_index": 1.68, "principal_refractive_indices": [1.58, 1.726, 1.735], "birefringence": 0.155, "reflectance_below_the_gap": 0.065, "electronic_polarisability_Å3_per_formula_unit": 22.2, "electronic_permittivity_tensor": [[2.56, 0, 0.17], [0, 2.98, 0], [0.17, 0, 2.95]], "born_charges_e": [{"site": "Cu", "mean": 2.07, "tensor": [[1.84, 0.59, 0.11], [0.15, 2.05, -0.12], [-0.2, -0.17, 2.31]]}, {"site": "C1", "mean": -0.67, "tensor": [[-1.34, 0, -0.51], [0, -0.35, 0], [-0.62, 0, -0.31]]}, {"site": "C2", "mean": -0.79, "tensor": [[-0.06, 0, 0.24], [0, -0.29, 0], [0.2, 0, -2.01]]}, {"site": "C3", "mean": 0.34, "tensor": [[0.78, 0.43, 0.28], [0.37, 0.03, 0.14], [0.33, 0.19, 0.2]]}, {"site": "C4", "mean": 0.38, "tensor": [[0.05, 0.17, -0.12], [0.09, 0.05, -0.41], [-0.09, -0.44, 1.05]]}, {"site": "O1", "mean": -0.97, "tensor": [[-1.11, -0.57, -0.39], [-0.5, -1.23, -0.22], [-0.41, -0.29, -0.55]]}, {"site": "O2", "mean": -1.21, "tensor": [[-0.51, 0.14, 0.21], [0.26, -1.72, -0.75], [0.33, -0.82, -1.42]]}, {"site": "N1", "mean": 1.88, "tensor": [[2.72, 0, 1.02], [0, 2.02, 0], [1.17, 0, 0.9]]}, {"site": "N2", "mean": 2.27, "tensor": [[0.33, 0, -0.52], [0, 2.98, 0], [-0.39, 0, 3.51]]}, {"site": "N3", "mean": -0.62, "tensor": [[-1.11, 0.01, -0.32], [-0.17, -0.25, -0.03], [-0.33, 0, -0.51]]}, {"site": "N4", "mean": -0.65, "tensor": [[-0.3, 0.09, 0.15], [-0.04, -0.3, 0.21], [0.1, -0.14, -1.36]]}, {"site": "H1", "mean": 0.17, "tensor": [[0.17, 0.04, -0.02], [0.07, 0.11, 0.04], [-0.03, 0.01, 0.22]]}, {"site": "H2", "mean": 0.19, "tensor": [[0.3, 0.05, 0.04], [0.03, 0.12, 0.02], [0.01, 0.03, 0.16]]}]}, "ground_state": {"method": "r²SCAN+rVV10", "program": "dft", "energy_above_hull_meV_per_atom": 557, "magnetic_order": "antiferromagnetic"}, "notes_on_the_results": {"notes": ["Light that passes straight through the layers has indices of 1.672 and 1.726, which differ by 0.054."]}, "run_times": {"this_property": ["HSE06 single point (42 atoms, 9 k-points, spin-polarised): 37 s on 16 vCPUs (Intel Xeon).", "HSE06 DFPT permittivity and Born charges with their ground state (42 atoms, 9 k-points, further k-points of its own for the field's response, spin-polarised): 18 min on 32 vCPUs (Intel Xeon).", "Together these used 10 vCPU-hours."]}}